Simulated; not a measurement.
{"formula": "LaB6", "space_group": "Pm-3m", "property": "relaxed structure and ground state", "method": {"name": "r²SCANh", "program": "dft", "in_general": "The crystal is relaxed with density functional theory in a plane-wave PAW code, using r²SCANh, a hybrid of r²SCAN with a tenth of exact exchange, with spin. DFT starts from a learned potential's guess (PET-MAD or PET-OMat) where that lies near the starting structure, and from the starting structure too where the guess goes far. A few collinear magnetic orders are tried wherever a moment survives, and the relaxation keeps the starting symmetry unless such an order lowers it. All this is at 0 K, for perfectly ordered crystals, without zero-point energy, spin–orbit coupling, a Hubbard U or long-range dispersion forces. Here r²SCAN relaxes each crystal first and searches its magnetic orders. r²SCANh then relaxes it again on a coarser k-mesh, and its energy is corrected to the usual mesh by the change that r²SCAN shows between the two. That leaves an error of about 2 meV per atom in an insulator, and up to 20 in a metal. Where both functionals give a crystal no moments and a gap of over 0.15 eV, and r²SCAN shows that the coarser mesh displaces its structure, that is corrected in the same way."}, "notes": ["r²SCANh began from r²SCAN's result, and ran on a coarser k-mesh. Its energy is corrected to the usual mesh by the change that r²SCAN shows between the two, which in a metal leaves it uncertain by 5 to 20 meV per atom."], "values": {"volume_Å3_per_atom": 10.2, "density_g_per_cm3": 4.74, "formation_energy_eV_per_atom": -0.634, "band_gap_eV": 0.0, "magnetic_order": "none"}, "structure": {"cell": {"a": 4.148}, "sites": [["La", "1a", 0, 0, 0], ["B", "6f", 0.2004, 0.5, 0.5]], "relaxed_in": "r²SCANh", "starting_structure": "a measured one from the Crystallography Open Database", "before_relaxation": {"space_group": "Pm-3m", "cell": {"a": 4.157}, "sites": [["La", "1a", 0, 0, 0], ["B", "6f", 0.1985, 0.5, 0.5]]}}, "measured": ["Measured at an unlisted temperature: a = 4.157 Å (source paper unknown; COD 2104747). The relaxed volume is 0.7% smaller. In the measured cell, the relaxed fractional coordinates put every atom within 0.01 Å of its measured place."], "notes_on_the_results": {"notes": ["Relaxed LaB₆: space group Pm-3m, 7 atoms in the primitive cell, 10.20 Å³ per atom, 4.74 g/cm³", "Neighbours: La has 24 B at 3.05 Å. B has 5 B (1 at 1.66 and 4 at 1.76 Å) and 4 La at 3.05 Å.", "Formation energy: −0.634 eV per atom, from double hcp La (space group P6_3/mmc) and α-rhombohedral B (space group R-3m).", "Magnetism: no moments.", "r²SCAN had relaxed the crystal to 10.23 Å³ per atom.", "Band gap (r²SCANh): none, so it is a metal."]}, "run_times": {"this_calculation": ["r²SCAN single point, 6 runs (7 atoms): from 1 s (500 k-points, light settings) to 4 s (128 k-points, spin-polarised) on 4 vCPUs (AMD EPYC), summing to 14 s.", "r²SCAN relaxation (7 atoms, 500 k-points, 5 steps): 7 s on 4 vCPUs (AMD EPYC).", "r²SCANh relaxation (7 atoms, 256 k-points, 4 steps): 30 s on 16 vCPUs (AMD EPYC).", "Together these used 9.4 vCPU-minutes."]}}